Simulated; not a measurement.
{"film": "amorphous Ga–Sn–Zn oxide (Ga:Sn:Zn = 1:2:4)", "defect": "one added H", "series": "Added H atoms in amorphous Ga–Sn–Zn oxide (Ga:Sn:Zn = 1:2:4), from site to site", "method": "Plane-wave PAW DFT in our DFT code, at the one k-point (¼, ¼, ¼) and at the film's own fixed lattice. r²SCAN found the structures, with the middle of a smooth cutoff at 330 eV in the searches and then at 540 eV. HSE06, DD-PBE0 and HISS are single points at those structures, at 510 eV. DD-PBE0 has 1/ε∞ = 0.275 of exact exchange, by the film's calculated ε∞, and HISS is a double range-separated hybrid. An even number of electrons was relaxed without spin, and then tested for a lower magnetic state in r²SCAN, but in the hybrids only at saddles with a narrow gap. \"HSE06, relaxed\" is no single point, but has each structure converged again in HSE06. At each charge DFT relaxed starting structures about the site, and for a full shell that stayed there a learned potential proposed more. The lowest form at the site was taken, which needn't be the lowest in the cell. Where hops were searched, it then settled, step by step, into any lower minimum that it reaches with its electrons kept, either over less than 0.2 eV or, if that minimum is no hop away, by a way no higher than its lowest hop. Values are for the settled form unless they say otherwise. H was searched throughout one sphere, of radius 3.5 Å about an O, so its forms lie at different places. At +1 it's a hydroxyl. At −1 it was searched as H⁻ on metal, and separately as a hydroxyl beside two electrons that metals trap within 4.2 Å of the H, and a level takes the lower of those in each method unless it says otherwise. That second search mostly began by drawing two metals together as the O between them made way, or by making room for a lone pair on any Sn, Sb or Ge. It had no learned potential, hops or settling, so how fast its form arises is unknown, and charge 0 wasn't started from it. A formation energy has the Fermi level at the conduction edge, counts O from ½O₂ and H from ½H₂ at rest, and has Kumagai and Oba's correction for a charge's images. A level (q/q′) is the Fermi level at which those charges tie. Levels are counted from the same method's conduction edge in the perfect cell, with its atoms at rest, so a negative one is in the gap and a positive one in the band. That edge is at Γ, from a 2×2×2 mesh. Electrons that spread over more than a quarter of the atoms are the band's, and give no value. Atoms' shares and charges, lengths and harmonic wavenumbers are r²SCAN's. A free energy adds the ideal gas and three modes for each atom that comes or goes, and no other change in the film's vibrations or edges. To see whether the glass itself had relaxed, each full shell's form was undone, with any missing O put back in the best of up to 25 holes. A form one hop away wasn't, and may include such a gain. It's the end of one of the lowest few hops, and others may end lower. A metal counts as bonded to O and to H within 2.35 and 2.2 Å for Ga, 2.6 and 2.35 Å for Sn and 2.5 and 2.25 Å for Zn. A bond to O is broken or made if it passes that by 0.15 Å on both sides. Coordinates are in Å from the O, the vacant site, the H or the middle of two H.", "film's_making": "The film is modelled by 6 cubic and periodic cells of 165 atoms, with no surface and no hydrogen of their own. They're fully oxidised (Ga at +3, Sn at +4, Zn at +2), so no cation dopes them, and they have no carriers. A learned potential cooled each from a melt, at 30 K/ps from 1,900 to 700 K, at no pressure. Its cations began mixed at random, and cells so small can't show whether they would separate. r²SCAN relaxed the cells to zero pressure, though a cube keeps a shear stress, mostly of 1 to 2 GPa, and aged them: it put a vacancy (neutral, and +2) or a proton at each O, or a hydride beside each metal atom, relaxed, undid that and relaxed again, and kept forms that were over 0.04 eV lower with no O–O or metal–metal bond. A wider search can still find lower ones. A sputtered or ALD film isn't made so, and its structure may differ.", "known_errors": "A random sample of defects was repeated, across some tens of amorphous oxides of In or Sn with various other cations. At the same structures, 34 r²SCAN levels differed in VASP by 0.03 eV, and 70 formation energies by 0.05 (root mean squares; 2 and 4% of the gap). From each method's conduction edge, 136 levels lay on average 0.53 eV higher in r²SCAN than in the RPA with G₀W₀'s edge, and 0.38 higher in HSE06 (20 and 14% of G₀W₀'s gap). DD-PBE0's and HISS's differed from the RPA's by 2 and 4% of it (root mean squares), though their gaps are 19 and 23% wider. None of those was a one-electron level, or that of a hydroxyl's own search. At 16 sites in ten oxides with other cations than In, Ga and Zn, about 50% more starts were added to r²SCAN's search for a hydroxyl at −1. Fourteen kept their energy within 0.05 eV. One came out 0.09 eV higher, and one 0.74 lower, which lowers its level by about a third of r²SCAN's gap. The following tests are of the same methods in amorphous In–Ga–Zn oxides. At 34 sites r²SCAN's search was repeated with twice the effort and another seed. Of their 60 forms, 49 kept their energy within 0.05 eV. Seven came out lower, by up to 0.4 eV (about 30% of r²SCAN's gap), and four higher, by up to 0.75. Forms in five compositions were relaxed again in cells eight times as large, in r²SCAN at the lower cutoff and with no new search. Some bare vacancies then gave their electrons to the band, and fell by 0.4 to 1.5 eV (30% of r²SCAN's gap or more), so the small cell can hold forms that a film wouldn't. They were all three neutral ones whose filled level lay within 0.3 eV of the conduction edge, three of 13 from there to 0.7, and seven of nine at +1 within 0.6, but none of 13 deeper forms. With electrons kept at the defect, 39 levels moved by 0.05 eV (root mean square; 4% of that gap), and 81 formation energies by 0.06, but 20 others, in which more than five atoms move over 0.5 Å, by 0.18 (15%). Those tests were made before the hydroxyl was searched at −1. With about twice the starts its energy stayed within 0.05 eV at 17 of 24 sites, fell at six, by up to 0.3 eV (about 25% of r²SCAN's gap), and rose at one, by 0.4. A site then also starts from the whole cell's other minima, which lowered about one in eight, by a median of 0.3 eV and up to 1.2. Others may be missed by as much. In cells eight times as large, 20 forms with two electrons trapped beside one H were relaxed again too. Five of the nine whose filled level lay over r²SCAN's conduction edge or within 0.3 eV of it gave them to the band, but none of 11 deeper ones. With their electrons kept, their levels moved by 0.05 eV (root mean square; 3% of r²SCAN's gap). With the hydroxyl, 13 r²SCAN levels differed in VASP by 0.02 eV (2% of the gap), and 11 lay on average 0.57 eV over the RPA's, HSE06's 0.36 over, DD-PBE0's 0.04 under and HISS's 0.06 over (19, 12, 1 and 2% of G₀W₀'s gap). The correction for images puts its whole charge at the H, which by a model of two point charges lowers its level by about 0.02 eV.", "lab_check": "Nothing that this method gives for defects in this film has been checked against measurements. Against six measured amorphous oxides with Sn or Mg, HSE06's gaps were on average 31% too narrow, and HISS's and DD-PBE0's 12 and 15% off (root mean squares). What follows is of the same method in oxides of In, Ga and Zn alone. We found no measured thermodynamic level or formation energy of this defect in an amorphous film, so those and their trends with composition are unchecked. r²SCAN and HSE06 make H a shallow donor in crystalline ZnO, In₂O₃ and β-Ga₂O₃, as H or muonium is observed to be, while DD-PBE0 and HISS put its (+1/−1) level 0.3 eV under β-Ga₂O₃'s conduction edge. In dense amorphous InGaZnO₄ each method makes the lowest H⁺ stabler than the lowest H⁻ up to the conduction edge, in all eight cells, and in HSE06 no neutral atom was stable at any of 58 sites, as measured carriers and muons imply. A hydroxyl beside two trapped electrons, which was searched after that check, is stabler than the cell's lowest H⁺ at the edge in one of them in DD-PBE0 and HISS, and in none in r²SCAN or HSE06. With no bar set, H⁻'s filled level there (at the 50 or so sites where it stood out from the valence band) was on average 27% shallower in HSE06 than a measured state that grows with H but may be OH's, and 3 to 6% deeper in HISS and DD-PBE0. Five of hydrogen's harmonic wavenumbers in crystalline ZnO and In₂O₃ were 5.3% from measured ones in r²SCAN (root mean square, with the stretches' anharmonicity taken out), which just misses our bar of 5%. HSE06's gap of amorphous InGaZnO₄ is 21% under measured ones, and DD-PBE0's and HISS's are 8 to 9% over.", "cell": {"atoms": "Ga10 Sn20 Zn40 O95", "side_Å": 12.61, "film's_density_g/cm³": 5.86}, "site": "cell 2, site 89, an O that was chosen at random, apart from its cell's others", "cell's_gap_eV": {"r²SCAN": 1.33, "HSE06": 2.46, "DD-PBE0": 3.4, "HISS": 3.36, "HSE06, relaxed": 2.55}, "calculated_static_permittivity_in_the_correction": 13.1, "charges": [{"charge": "+1", "starting_structures": "56, of which 14 went to another place or bonding", "hydrogen_is": "a hydroxyl", "hydrogen": [{"nearest_O_Å": 0.972, "next_O_Å": 2.15, "between_those_O_Å": 2.96, "nearest_O's_metals": "Zn at 2.08 Å (4 O), Sn at 2.17 Å (6 O), Zn at 2.20 Å (4 O)", "Bader_charge_e": 0.58}], "from_the_chosen_site_Å": 2.83, "film's_change": {"furthest_move": "Zn by 0.26 Å"}, "atoms_within_3.5_Å_xyz": "H 0.00 0.00 0.00; O -0.33 -0.20 -0.89; O 1.83 0.20 1.10; Zn -2.37 -0.34 -0.51; Zn 1.55 -1.19 -1.49; Sn 0.21 1.58 -2.03; Ga 0.65 0.00 2.57; O -2.39 1.29 0.63; O 0.21 1.83 2.20; O 1.07 2.65 -0.52; O 1.88 0.51 -2.33; O -0.78 -1.10 2.81; Sn 2.09 2.24 1.16; O -2.81 -1.88 0.49; O 2.81 -1.97 -0.34", "H's_wavenumbers_cm⁻¹": [3644, 891, 741], "formation_energy_eV": {"r²SCAN": -0.69, "HSE06": -0.51, "DD-PBE0": -0.13, "HISS": -0.19, "HSE06, relaxed": -0.45}, "of_which_the_images'_correction_in_r²SCAN_eV": 0.12}, {"charge": "0", "searched_without": "any start from the hydroxyl beside trapped electrons, which with one electron may be a form too, and the lowest", "starting_structures": "2, of which 2 gave electrons to the conduction band", "no_form": "r²SCAN found none here, and the hybrids weren't tried."}, {"charge": "−1", "searched_as": "H⁻ on metal", "starting_structures": "45, of which 5 went to another place or bonding, 11 gave electrons to the conduction band and 1 trapped their charge elsewhere in the film", "hydrogen_is": "H on metal", "hydrogen": [{"nearest_O_Å": 2.415, "its_metals": "Ga at 1.67 Å (4 O), Zn at 1.73 Å (4 O)", "Bader_charge_e": -0.45}], "from_the_chosen_site_Å": 2.63, "film's_change": {"furthest_move": "O by 0.58 Å", "move_over_0.5_Å": "1 O"}, "atoms_within_3.5_Å_xyz": "H 0.00 0.00 0.00; Ga -0.17 0.93 1.38; Zn 1.15 -1.25 0.28; O -1.80 1.53 0.49; O 0.65 -0.55 2.31; O 1.13 -1.56 -1.66; O 1.50 1.83 1.39; O 1.56 1.67 -1.54; Zn -2.34 0.99 -1.29; O -1.76 -0.51 -2.18; O -1.09 -2.73 -0.13; Zn 1.70 0.00 -2.63; O 3.03 -0.75 0.68; Sn -0.79 -2.26 -2.12; O -2.77 -0.96 1.87", "H's_wavenumbers_cm⁻¹": [1570, 1294, 620], "highest_filled_Kohn–Sham_level_with_over_8%_on_H,_where_near_or_over_the_valence_edge_eV": {"r²SCAN": -0.84, "HSE06": -1.78, "DD-PBE0": -2.7, "HISS": -2.57, "HSE06, relaxed": -1.9}, "formation_energy_eV": {"r²SCAN": 1.64, "HSE06": 1.5, "DD-PBE0": 1.1, "HISS": 1.18, "HSE06, relaxed": 1.46}, "of_which_the_images'_correction_in_r²SCAN_eV": 0.12, "a_lower_form_one_hop_away": {"hop": "from H on metal to a hydroxyl", "barrier_in_r²SCAN_eV": 1.38, "formation_energy_eV": {"r²SCAN": 0.22, "HSE06": -0.08, "DD-PBE0": -0.48, "HISS": -0.43, "HSE06, relaxed": -0.11}}, "to_add_for_a_free_energy_eV": {"for its H, against 0.05 bar of H₂": {"100 °C": 0.33, "250 °C": 0.45}}}, {"charge": "−1", "searched_as": "a hydroxyl beside two trapped electrons", "starting_structures": "125, of which 12 went to another place or bonding, 16 trapped their charge elsewhere in the film and 66 gave electrons to the conduction band", "hydrogen_is": "a hydroxyl", "hydrogen": [{"nearest_O_Å": 0.999, "next_O_Å": 1.68, "between_those_O_Å": 2.66, "nearest_O's_metals": "Ga at 1.84 Å (4 O), Zn at 2.04 Å (4 O)", "Bader_charge_e": 0.61}], "trapped_electrons": {"of_the_highest_filled_level": "Sn with 3 O has 28% (and gains 1.02 e)"}, "from_the_chosen_site_Å": 1.88, "film's_change": {"furthest_move": "O by 1.50 Å", "move_over_0.5_Å": "4 O, 1 Sn and 1 Ga", "bonds_broken": "1 Ga–O, 3 Sn–O and 1 Zn–O", "bonds_made": "1 Sn–O and 4 Zn–O"}, "atoms_within_3.5_Å_xyz": "H 0.00 0.00 0.00; O -0.76 0.02 0.64; O 1.43 0.25 -0.85; Ga 0.11 -0.15 2.26; Zn -2.24 -0.24 -0.74; O -1.38 1.34 -1.56; O 1.82 0.45 1.98; Zn -1.00 2.55 -0.09; Sn 0.54 1.37 -2.37; Sn 2.39 1.57 0.36; O -1.67 -1.85 -1.60; O 0.84 2.77 -0.81; Zn 1.84 -1.32 -2.05; Zn 1.37 -2.65 0.72; O 0.48 -1.96 2.37; O 1.16 -2.86 -1.15; O 0.43 -0.47 -3.24", "H's_wavenumbers_cm⁻¹": [3039, 1271, 897], "trapped_electrons'_Kohn–Sham_level_eV": {"r²SCAN": -0.85, "HSE06": -1.56, "DD-PBE0": -2.42, "HISS": -2.17, "HSE06, relaxed": -1.55}, "formation_energy_eV": {"r²SCAN": 0.22, "HSE06": -0.08, "DD-PBE0": -0.48, "HISS": -0.42, "HSE06, relaxed": -0.11}, "of_which_the_images'_correction_in_r²SCAN_eV": 0.06, "relaxed_at_+1,_in_r²SCAN_at_the_lower_cutoff": {"over_the_form_given_at_+1_eV": 0.61, "film's_furthest_atom_from_its_first_place_Å": 0.9}}], "level_(+1/−1)_from_the_conduction_edge_eV": {"r²SCAN": 0.45, "HSE06": 0.22, "DD-PBE0": -0.18, "HISS": -0.11, "HSE06, relaxed": 0.17}, "that_level_with_each_form_at_−1_eV": {"searched as H⁻ on metal": {"r²SCAN": 1.16, "HSE06": 1.01, "DD-PBE0": 0.61, "HISS": 0.69, "HSE06, relaxed": 0.95}, "searched as a hydroxyl beside two trapped electrons": {"r²SCAN": 0.45, "HSE06": 0.22, "DD-PBE0": -0.18, "HISS": -0.11, "HSE06, relaxed": 0.17}}, "that_level_with_the_lower_forms_one_hop_away_eV": {"r²SCAN": 0.45, "HSE06": 0.22, "DD-PBE0": -0.18, "HISS": -0.12, "HSE06, relaxed": 0.17}, "stable_charge_at_the_conduction_edge,_before_any_hop": {"r²SCAN": "+1", "HSE06": "+1", "DD-PBE0": "−1", "HISS": "−1", "HSE06, relaxed": "+1"}, "those_methods_agree_on_it": false, "notes": ["In the first form at −1, a start whose charge was trapped further off, and so doesn't count as this defect's, lay 1.7 eV lower in the search.", "In the second form at −1, the film doesn't go back once the defect is undone, but in r²SCAN stays 0.28 eV over where it began."], "note_on_the_runs": "A run of rough relaxations has up to four, with the time of all and the steps of the longest.", "run_times": ["rough r²SCAN relaxations of a search, in our DFT code, 66 runs (165 to 166 atoms): 55 to 1,347 s each on 4 vCPUs (AMD EPYC, Intel Xeon).", "relaxations with a learned potential, and not DFT, 2 runs (166 atoms): 4 to 6 s each on one shared H100.", "r²SCAN relaxation and single point, in our DFT code, 5 runs (165 to 166 atoms): 164 to 467 s each on 8 vCPUs (AMD EPYC, Intel Xeon).", "single points in HSE06, DD-PBE0, HISS, with the search for lower states, in our DFT code, 3 runs (166 atoms): 39 to 50 s each on one H100.", "HSE06 relaxation and single point, in our DFT code, 3 runs (166 atoms): 23 to 40 s each on one H100.", "r²SCAN force constants by finite differences, in our DFT code, 3 runs (166 atoms): 176 to 520 s each on 8 vCPUs (AMD EPYC, Intel Xeon).", "the molecule H₂ in each method, in our DFT code (2 atoms): 149 s on 8 vCPUs (AMD EPYC).", "single points in HSE06, DD-PBE0, HISS, with the search for lower states, in our DFT code (165 atoms): 1,014 s on 16 vCPUs (AMD EPYC).", "HSE06 relaxation and single point, in our DFT code (165 atoms): 655 s on 16 vCPUs (AMD EPYC).", "single points in r²SCAN, HSE06, DD-PBE0, HISS, with the search for lower states, in our DFT code (165 atoms): 2,323 s on 32 vCPUs (AMD EPYC).", "single points in HSE06, with the search for lower states, in our DFT code (165 atoms): 35 s on one H100."]}